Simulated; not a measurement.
{"formula": "SrPuO3", "space_group": "Pnma", "property": "magnetic ground state among collinear orders", "method": {"name": "r²SCAN", "program": "dft", "known_error": "On compounds of Ce, Yb and the actinides in our tests, it told rightly whether a magnet has a net moment or is an antiferromagnet in 29 of 41, and gave moments to 30 of 43 that have no magnetic order."}, "notes": ["The moments are spins alone, and a site's is that within a sphere whose radius is about 0.4 of its atom's shortest bond.", "A label such as O1 counts that element's sites, in the structure's order.", "The values with spin–orbit coupling rest on a further run, with no atom moved and the spins started along c. All the others leave it out. A small change in an actinide's spin doesn't show that the coupling matters little.", "A partly filled 5f shell has several states in r²SCAN, and a calculation can end in one that is up to 0.1 eV per atom above the lowest, with another gap and another ranking of the magnetic orders.", "The moments on plutonium are the spins alone, without the orbital moment, which opposes the spin and is usually as large or larger. The real moments on plutonium, and their order, may be quite different, or they may vanish.", "r²SCAN puts the filled 5f levels of plutonium too high and the empty ones too low, so the real gap may be much wider than r²SCAN's, as it was by 1.5 to 2 eV in our tests of three dioxides."], "caution": "Some of these results are doubtful; see the notes after them.", "values": {"magnetic_order": "ferromagnetic", "kind_of_order_is_decided_in_this_method": true, "net_moment_μB_per_formula_unit": 4.0, "magnetisation_T": 0.59, "site_moments_μB": {"Pu": 3.58, "O1": -0.04, "O2": -0.04}, "with_spin_orbit": {"sizes_of_spin_moments_μB": {"Pu": 3.4}, "net_spin_moment_μB_per_formula_unit": 3.84}, "without_it_on_the_same_k_points": {"sizes_of_spin_moments_μB": {"Pu": 3.58}, "net_spin_moment_μB_per_formula_unit": 4.0}, "list_of_orders": [{"order": "parallel spins", "energy_meV_per_magnetic_atom": 0}, {"order": "spins opposed in 1/6 of the Pu–Pu pairs at 4.28 Å, half at 5.96 Å and half at 6.15 Å", "energy_meV_per_magnetic_atom": 5.6}, {"order": "spins opposed in 1/6 of the Pu–Pu pairs at 4.28 Å, none at 5.96 Å and none at 6.15 Å", "energy_meV_per_magnetic_atom": 6.3}, {"order": "spins opposed in 1/3 of the Pu–Pu pairs at 4.28 Å, all at 5.96 Å and all at 6.15 Å", "energy_meV_per_magnetic_atom": 9.7}, {"order": "spins opposed in all of the Pu–Pu pairs at 4.28 Å, none at 5.96 Å and none at 6.15 Å", "energy_meV_per_magnetic_atom": 35}]}, "structure": {"cell": {"a": 6.147, "b": 8.557, "c": 5.96}, "sites": [["Sr", "4c", 0.0476, 0.25, 0.4862], ["Pu", "4a", 0, 0, 0], ["O", "4c", 0.4536, 0.25, 0.6034], ["O", "8d", 0.2054, 0.5574, 0.7026]], "relaxed_in": "r²SCAN", "starting_structure": "a calculated one from the Open Quantum Materials Database"}, "ground_state": {"method": "r²SCAN", "program": "dft", "energy_above_hull_meV_per_atom": 22}, "notes_on_the_results": {"notes": ["By their coarse meshes of k-points, the list's energies can be several meV off.", "The pairs that O bridges at over 140° are Pu–O–Pu at 4.28 Å (145 to 147°).", "This is the lowest state found from 17 collinear starts. The list's distances and energies, per Pu, are from rougher runs with fewer k-points, on the structure relaxed from parallel spins. With the two compared states relaxed and with the full k-points, the best other state (spins opposed in 1/3 of the pairs at 4.28 Å, none at 5.96 Å and none at 6.15 Å) lies 2.7 meV per Pu higher. The list leaves out further states, from +10.5 up."]}}